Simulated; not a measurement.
{"formula": "CaMn2O4", "space_group": "Pbcm", "property": "relaxed structure and ground state", "method": {"name": "optB86b-vdW", "program": "VASP 6.6.1", "in_general": "The crystal is relaxed with density functional theory in VASP, a plane-wave PAW code, using optB86b-vdW, a nonlocal van der Waals functional, with spin. DFT starts from a learned potential's guess (PET-MAD or PET-OMat) where that lies near the starting structure, and from the starting structure too where the guess goes far. A few collinear magnetic orders are tried wherever a moment survives, and the relaxation keeps the starting symmetry unless such an order lowers it. All this is at 0 K, for perfectly ordered crystals, without zero-point energy, spin–orbit coupling or a Hubbard U. VASP gives the energies, forces and stresses, and our own optimiser moves the atoms and the cell, with the stress corrected for the finite cutoff.", "caveats": ["This functional's exchange is a GGA's, which makes a magnetic insulator's gap far too narrow, or closes it. In our test rev-vdW-DF2 gave NiCl₂ 1.0 eV, where HSE06 gave 4.2."]}, "notes": ["This functional's exchange is a GGA's, which makes a magnetic insulator's gap far too narrow, or closes it. In our test rev-vdW-DF2 gave NiCl₂ 1.0 eV, where HSE06 gave 4.2."], "structure": {"cell": {"a": 3.167, "b": 9.883, "c": 9.662}, "sites": [["Ca", "4d", 0.1806, 0.1464, 0.25], ["Mn", "8e", 0.3031, 0.6144, 0.5679], ["O", "4c", 0.0932, 0.25, 0], ["O", "4d", 0.3082, 0.8169, 0.25], ["O", "8e", 0.3051, 0.5276, 0.108]], "relaxed_in": "optB86b-vdW", "starting_structure": "a measured one from the Crystallography Open Database", "before_relaxation": {"space_group": "Pbcm", "cell": {"a": 3.149, "b": 9.98, "c": 9.66}, "sites": [["Ca", "4d", 0.185, 0.15, 0.25], ["Mn", "8e", 0.292, 0.613, 0.567], ["O", "4c", 0.099, 0.25, 0], ["O", "4d", 0.31, 0.814, 0.25], ["O", "8e", 0.295, 0.5263, 0.1085]]}}, "values": {"volume_Å3_per_atom": 10.8, "density_g_per_cm3": 4.7, "formation_energy_eV_per_atom": -2.307, "band_gap_eV": 1.43, "least_direct_gap_eV": 1.43, "magnetic_order": "antiferromagnetic", "net_spin_moment_μB_per_formula_unit": 0.0, "largest_atomic_spin_moment_μB": 3.02}, "measured": ["Measured at 280 K: a = 3.149 Å, b = 9.980 Å and c = 9.660 Å (Zouari et al., Journal of Alloys and Compounds, 2003; COD 9012372). The relaxed volume is 0.4% smaller. In the measured cell, the relaxed fractional coordinates put every atom within 0.04 Å of its measured place."], "notes_on_the_results": {"notes": ["Relaxed CaMn₂O₄: space group Pbcm, 28 atoms in the primitive cell, 10.80 Å³ per atom, 4.70 g/cm³", "Neighbours: Ca has 8 O at 2.29 to 2.64 Å [1 more O at 3.28 Å]. Mn has 6 O (4 at 1.89 to 1.95 and 2 at 2.41 to 2.43 Å) [MnO₆ octahedron, uneven bonds, angles 81 to 94°]. O1 has 4 Mn (2 at 1.95 and 2 at 2.43 Å, the nearest two 100° apart) and 2 Ca at 2.64 Å. O2 has 2 Mn at 1.89 Å (138° apart) and 2 Ca at 2.29 and 2.34 Å. O3 has 3 Mn (1 at 1.90, 1 at 1.91 and 1 at 2.41 Å, the nearest two 99° apart) and 2 Ca at 2.37 and 2.43 Å. The shortest Mn–Mn distance is 2.90 Å, Ca–Mn 3.14 Å and Ca–Ca 3.17 Å.", "Formation energy: −2.307 eV per atom, from fcc Ca (space group Fm-3m), antiferromagnetic γ-Mn (space group I4/mmm, not its usual form) and O₂ molecules.", "Magnetism: antiferromagnetic, with no net moment. Spins are opposed in all of the Mn–Mn pairs at 2.90 Å and in all at 2.98 Å. The pairs that O bridges at over 140° are Mn–O–Mn at 4.35 Å (168°), all parallel. The moments within atomic spheres, whose radii are about 0.4 of each atom's shortest bond and so grow with it, are Mn ±3.02, O3 ±0.03 μB.", "This is the lowest state found from 25 collinear starts. On the structure relaxed from parallel spins, rougher runs with fewer k-points give the states these energies in meV per Mn, by the share of Mn–Mn pairs that are opposed: this order (all at 2.91 Å, all at 3.08 Å, all at 3.16 Å, none at 3.20 Å, all at 3.50 Å and none at 4.41 Å), −105; none at 2.91 Å, all at 3.08 Å, all at 3.16 Å, all at 3.20 Å, all at 3.50 Å and none at 4.41 Å, −83; all at 2.91 Å, all at 3.08 Å, all at 3.16 Å, none at 3.20 Å, none at 3.50 Å and none at 4.41 Å, −80; all at 2.91 Å, none at 3.08 Å, none at 3.16 Å, all at 3.20 Å, all at 3.50 Å and none at 4.41 Å, −78; all at 2.91 Å, none at 3.08 Å, all at 3.16 Å, none at 3.20 Å, all at 3.50 Å and all at 4.41 Å, −68; parallel, 0. With each relaxed and with the full k-points, this state lies 117 meV per Mn below parallel spins. The list leaves out further states, from −67 up.", "Band gap (optB86b-vdW): 1.43 eV, direct. That is in the zone of the magnetic cell, which is twice as large as the crystal's primitive cell and folds its bands."]}, "run_times": {"this_calculation": ["The learned potential PET-OMat, first guess at the structure, which DFT may not use (28 atoms): 10 s on 4 vCPUs (AMD EPYC).", "VASP, optB86b-vdW single point, 31 runs (spin-polarised): from 2.7 min (28 atoms, 32 k-points, light settings) to 30 min (56 atoms, 45 k-points) on 32 vCPUs, summing to 4.4 h.", "The learned potential PET-OMat, finite-difference Hessian to precondition DFT's relaxation, 4 runs: from 12 s to 16 s (both of those: 28 atoms) on 4 vCPUs, summing to 59 s.", "VASP, optB86b-vdW relaxation, 4 runs (spin-polarised): from 12 min (28 atoms, 32 k-points, 4 steps) to 64 min (56 atoms, 12 k-points, 5 steps) on 32 vCPUs, summing to 1.8 h.", "VASP, optB86b-vdW single point with band energies (56 atoms, 45 k-points, bands at 58 k-points, spin-polarised): 2.0 h on 32 vCPUs (AMD EPYC).", "Together these used 261 vCPU-hours."]}}